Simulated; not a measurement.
{"formula": "Na3Fe2S4", "space_group": "Pnma", "property": "band gap", "method": {"name": "HSE06, without phonons or spin–orbit coupling", "program": "dft", "known_error": "In our tests on 44 magnetic insulators of 3d metals, HSE06 missed the measured gap, mostly an edge of absorption, by 0.7 eV on average, and was usually too wide."}, "notes": ["HSE06 can open a false gap in a magnetic chalcogenide, pnictide or intermetallic compound of V, Cr, Fe, Co or Ni that is really a metal, or make a real gap far too wide: in one of our tests three times the measured one.", "Excitations within a partly filled d shell can absorb light far below this gap.", "Coordinates of k are in the reciprocal axes of the conventional cell.", "The remaining notes are on the crystal's structure and ground state.", "A real form can lie above another if it is made at high pressure or temperature. DFT can also misrank two forms, as r²SCAN puts rutile above anatase, and hcp Co above bcc.", "r²SCAN can choose the wrong magnetic order, or give one to a crystal that really has none."], "caution": "The crystal's structure or ground state is in some doubt; see the notes after the results.", "structure": {"cell": {"a": 6.623, "b": 10.546, "c": 10.68}, "sites": [["Na", "4c", 0.0793, 0.25, 0.2343], ["Na", "8d", 0.0334, 0.086, 0.853], ["Fe", "8d", 0.0442, 0.1202, 0.5306], ["S", "4c", 0.2985, 0.25, 0.463], ["S", "4c", 0.3677, 0.25, 0.8398], ["S", "8d", 0.1671, 0.555, 0.6306]], "relaxed_in": "r²SCAN", "starting_structure": "a measured one from the Crystallography Open Database"}, "values": {"band_gap_eV": 2.63, "gap_type": "indirect", "valence_top_at": "zone-boundary point k = (0.5, 0.5, 0.5)", "conduction_bottom_at": "Γ", "least_direct_gap_eV": 2.69, "least_direct_gap_at": "zone-boundary point k = (0, 0.5, 0)"}, "ground_state": {"method": "r²SCAN", "program": "dft", "energy_above_hull_meV_per_atom": 8, "band_gap_eV": 1.31, "magnetic_order": "antiferromagnetic"}, "notes_on_the_results": {"notes": ["The remaining notes are on the crystal's structure and ground state.", "The crystal lies 8 meV per atom above another structure of this formula, one from our own calculations in space group C2/c."]}, "run_times": {"this_property": ["HSE06 single point with band energies (36 atoms, 8 k-points, bands at 4 k-points, spin-polarised): 54 s on 32 vCPUs (AMD EPYC)."]}}